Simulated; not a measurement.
{"formula": "LaOF", "space_group": "P4/nmm", "property": "spin–orbit splittings at the band edges", "method": {"name": "r²SCAN with spin–orbit coupling", "program": "dft", "known_error": "In our tests on 11 semiconductors with no atom heavier than tellurium, r²SCAN's split-off energies were typically 5% under the measured ones (in Carrier and Wei, arXiv:cond-mat/0403409), while its gaps are usually too narrow, and its spin splittings have had only one test against measurement (Sakano et al., arXiv:1205.3005)."}, "notes": ["The bands, and so the gap, were made self-consistent with spin–orbit coupling, with no atom moved.", "The crystal has an inversion, which with time reversal keeps every level twofold, so no band's spins are split.", "Coordinates of k are in the reciprocal axes of the conventional cell.", "The remaining notes are on the crystal's structure and ground state.", "The gap in r²SCAN is typically 20 to 30% too narrow, by our tests."], "values": {"r²SCAN_gap_without_the_coupling_eV": 5.05, "r²SCAN_gap_with_the_coupling_eV": 5.05, "valence_top_at": "near k = (0.27, 0.27, 0.5)", "conduction_bottom_at": "near k = (0.42, 0.42, 0.5)", "valence_spin_splitting_meV": 0, "valence_spin_splitting_coefficient_α_eV_Å": 0, "conduction_spin_splitting_meV": 0, "conduction_spin_splitting_coefficient_α_eV_Å": 0}, "structure": {"origin_choice": 2, "cell": {"a": 4.077, "c": 5.826}, "sites": [["La", "2c", 0.25, 0.25, 0.2156], ["O", "2a", 0.75, 0.25, 0], ["F", "2b", 0.75, 0.25, 0.5]], "relaxed_in": "r²SCAN", "starting_structure": "a calculated one from the Open Quantum Materials Database"}, "ground_state": {"method": "r²SCAN", "program": "dft", "energy_above_hull_meV_per_atom": 0, "magnetic_order": "none"}, "notes_on_the_results": {"notes": ["Without the coupling, neither edge is a threefold level that lies clear of the other bands, so no split-off energy is given.", "The remaining notes are on the crystal's structure and ground state.", "The crystal's relaxation began in space group P2_1/m with 6 atoms in the primitive cell, and ended within 0.03 Å of the higher symmetry of space group P4/nmm."]}, "run_times": {"this_property": ["r²SCAN+SOC single point with band energies (6 atoms, 96 k-points, with a search for the band edges over many further k-points): 6 s on 16 vCPUs (Intel Xeon)."]}}